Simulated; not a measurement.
{"material": "amorphous Si₃₆H₃₅N₂₉ at 2.274 g/cm³", "nominal_atomic_percent": {"H": 35.0, "N": 29.0, "Si": 36.0}, "how_its_cells_were_made": "Learned potentials (NEPs) cooled 6 melts of about 131 atoms (starting temperature 3300 to 3600 K) at 7.1 to 30 K/ps, at the stated density. Of several coolings of each, the amorphous one of lowest energy was annealed by the learned potential PET-MAD. The amorphous ones were 6 from the NEP fitted to PBEsol. VASP, in r²SCAN+rVV10 without spin, then relaxed each glass's atoms at 0 K. Springs hindered gas molecules from forming while it was hot. The density is an input. So fast a quench leaves far more dangling bonds than a real film has, and the composition may really crystallise or unmix.", "cell": "Number 5 of 6. One cell's values scatter about the glass's.", "atoms_in_the_cell": {"H": 46, "N": 38, "Si": 47}, "structure": {"method": "A learned potential's quench, last relaxed in r²SCAN+rVV10 by our DFT code.", "cubic_cell_side_angstrom": 11.151, "positions_angstrom": {"H": [[3.15, 9.47, 5.5], [6.74, 1.26, 7.96], [0.73, 5.63, 4.66], [7.86, 4.99, 5.45], [6.08, 7.79, 6.79], [1.04, 7.79, 5.3], [10.72, 7.85, 3.37], [7.06, 0.04, 1.61], [5.3, 8.95, 2.06], [10.14, 8.98, 9.53], [5.72, 4.86, 4.65], [5.51, 0.44, 5.64], [5.22, 9.5, 10.93], [6.38, 0.89, 10.39], [6.2, 9.82, 4.54], [1.72, 10.0, 9.82], [7.94, 5.14, 3.78], [10.48, 7.94, 6.88], [4.95, 7.28, 10.08], [8.95, 7.01, 10.88], [5.89, 5.84, 6.62], [2.28, 3.53, 0.6], [6.43, 6.83, 3.56], [3.82, 6.89, 7.91], [0.09, 7.6, 9.71], [8.85, 9.67, 0.35], [5.15, 10.59, 7.19], [8.2, 1.13, 9.88], [8.07, 8.87, 3.4], [10.2, 7.54, 1.43], [7.61, 7.26, 1.69], [3.89, 3.15, 2.87], [0.42, 5.9, 2.61], [1.76, 8.0, 7.37], [4.49, 5.39, 9.23], [3.06, 7.15, 3.82], [0.88, 10.23, 6.97], [4.07, 2.17, 4.9], [2.56, 8.02, 9.61], [9.61, 9.91, 2.6], [3.77, 6.05, 5.9], [9.7, 6.31, 4.52], [4.11, 9.31, 8.87], [3.19, 6.03, 10.87], [4.54, 3.85, 6.46], [4.01, 1.51, 6.84]], "N": [[10.66, 0.26, 9.38], [4.29, 0.77, 9.27], [5.07, 3.28, 10.65], [9.39, 0.95, 1.09], [8.21, 9.03, 6.01], [9.85, 5.53, 8.86], [11.08, 3.05, 1.57], [6.16, 3.76, 8.12], [3.99, 11.07, 3.52], [1.85, 0.56, 5.04], [8.99, 5.01, 1.51], [1.6, 9.47, 3.35], [6.2, 1.64, 3.48], [0.11, 5.49, 0.09], [4.76, 1.13, 1.12], [7.21, 2.54, 0.81], [6.82, 5.56, 10.92], [9.46, 3.31, 10.58], [8.69, 2.73, 3.21], [10.49, 1.15, 6.17], [10.86, 1.05, 3.46], [10.27, 3.97, 5.68], [3.04, 10.09, 1.12], [1.69, 1.2, 7.88], [10.59, 9.81, 5.11], [1.58, 5.75, 8.81], [7.82, 2.41, 5.84], [1.57, 7.73, 1.05], [0.26, 10.16, 0.84], [1.44, 3.26, 4.02], [0.33, 3.3, 8.75], [2.09, 1.37, 2.19], [8.4, 0.17, 4.38], [1.9, 4.24, 6.49], [6.31, 4.47, 2.17], [8.89, 2.91, 7.94], [3.19, 3.28, 8.66], [1.33, 1.37, 10.67]], "Si": [[9.26, 5.42, 5.61], [3.46, 6.09, 2.86], [7.4, 8.23, 7.3], [0.12, 6.14, 9.64], [5.09, 10.42, 8.67], [0.4, 8.65, 4.28], [3.48, 4.6, 5.79], [1.32, 1.59, 3.72], [4.91, 1.05, 4.44], [3.31, 1.64, 8.13], [0.59, 1.65, 9.13], [9.76, 10.43, 1.24], [7.99, 4.22, 2.66], [7.67, 9.73, 4.53], [7.71, 1.75, 4.27], [1.42, 2.37, 0.92], [6.3, 6.78, 9.72], [5.66, 5.58, 3.34], [10.07, 0.23, 4.72], [2.69, 10.34, 4.4], [7.25, 2.57, 7.5], [9.98, 1.96, 2.35], [0.74, 4.27, 5.23], [4.7, 3.94, 9.12], [6.35, 1.33, 1.79], [8.12, 6.28, 0.7], [9.51, 2.58, 6.37], [3.48, 0.39, 1.94], [7.2, 9.35, 9.29], [1.57, 9.35, 1.63], [1.75, 4.15, 8.19], [0.95, 0.49, 6.52], [2.46, 7.19, 8.39], [3.16, 7.02, 0.81], [8.56, 1.91, 11.06], [9.82, 9.25, 6.57], [2.97, 4.02, 3.63], [9.6, 10.14, 8.78], [6.28, 4.03, 0.49], [9.84, 3.8, 9.01], [5.07, 1.52, 10.62], [8.79, 6.23, 7.66], [6.65, 5.43, 7.81], [4.39, 8.99, 0.88], [0.77, 10.87, 10.53], [0.25, 6.67, 1.36], [10.25, 4.23, 0.65]]}}, "density": {"method": "It's an input.", "g_per_cm3": 2.27}, "pressure": {"method": "The static pressure at that density, in r²SCAN+rVV10 by our DFT code.", "known_error": "It was within 1.5 GPa of VASP's in 19 films. It depends on the quench, and isn't a prediction of a deposited film's stress.", "gpa": 3.9}, "thermal_conductivity": {"method": "Calculated by the harmonic theory of Allen and Feldman, in r²SCAN+rVV10 without spin, by our plane-wave PAW DFT code. That relaxed the cell's atoms again at its volume, to 0.003 eV/Å, and found its force constants by perturbation theory, at 500 eV and the k-point (¼, ¼, ¼). They were interpolated to 4×4×4 wavevectors, with the long-ranged forces of the Born charges. A mode's diffusivity sums its couplings to the others by the heat flux, and we gave that sum's delta function a Gaussian's standard deviation of 1.7 meV, which is four spacings of the lower half of the modes. The modes have Bose–Einstein statistics, and the structure is frozen at every temperature. Anharmonicity, the long free paths of sound waves, any electrons' heat and a film's interfaces are left out.", "known_error": "It failed its check, and can read far too low. For 17 films of silicon nitride, silicon and carbon at room temperature, it gave a median 0.7 of the measured value, and 0.4 to 1.0 for eight in ten. It told them apart no better than one constant does. Hydrogenated silicon came out at a third of the measured value, and a bulk diamond-like carbon at under a tenth. Three carbon films read 0.8 to 1.5 at room temperature, and 0.4 to 0.9 at 100 K.", "at_300_k_w_per_m_k": 0.735, "along_x_y_and_z_at_300_k_w_per_m_k": [0.81, 0.551, 0.844], "by_temperature_w_per_m_k": {"100 K": 0.33, "150 K": 0.477, "200 K": 0.585, "250 K": 0.669, "300 K": 0.735, "400 K": 0.829, "500 K": 0.889, "600 K": 0.928}}, "dielectric_response": {"method": "Perturbation theory in r²SCAN+rVV10 by our DFT code, on a shifted 2×2×2 mesh, with the ions' part from the harmonic modes at Γ. One soft mode can dominate that part in a cell.", "known_error": "These weren't checked against measurements, and defect levels in a quenched cell's gap can inflate them. In 16 cells the electronic constant was a median 7% above that of a method in VASP, and the static one 11%.", "electronic_dielectric_constant": 4.25, "static_dielectric_constant": 6.83, "mean_born_charges_e": {"H": -0.45, "N": -2.52, "Si": 2.48}}, "run_times": ["r²SCAN+rVV10 relaxation, perturbation theory with a field and Allen–Feldman sums in our DFT code (131 atoms): 934 s on 16 vCPUs (AMD EPYC)."]}